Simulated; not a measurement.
{"formula": "La2GeRuO8", "space_group": "C2", "property": "band gap", "method": {"name": "HSE06, without phonons or spin–orbit coupling", "program": "dft", "known_error": "In our one test on a magnet of a 4d or 5d metal HSE06's gap was about 2 eV wider than the measured one, and in 44 magnetic insulators of 3d metals it missed by 0.7 eV on average."}, "notes": ["Whether the gap is direct is judged in the zone of the magnetic cell, which is twice as large as the crystal's primitive cell and folds its bands.", "The remaining notes are on the crystal's structure and ground state.", "r²SCAN can choose the wrong magnetic order, or give one to a crystal that really has none."], "caution": "The crystal's structure or ground state is in some doubt; see the notes after the results.", "values": {"band_gap_eV": 2.01, "gap_type": "indirect", "least_direct_gap_eV": 2.05}, "structure": {"cell": {"a": 7.178, "b": 11.668, "c": 5.023, "beta": 130.2}, "sites": [["La", "2a", 0, 0, 0], ["La", "2b", 0, 0.2664, 0.5], ["Ge", "2a", 0, 0.5164, 0], ["Ru", "2b", 0, 0.7232, 0.5], ["O", "4c", 0.1292, 0.8288, 0.3973], ["O", "4c", 0.1495, 0.4295, 0.9036], ["O", "4c", 0.2043, 0.5989, 0.3915], ["O", "4c", 0.2347, 0.175, 0.0744]], "relaxed_in": "r²SCAN", "starting_structure": "a guess, made by putting other elements into another crystal's structure, and relaxing or resizing it with learned potentials"}, "ground_state": {"method": "r²SCAN", "program": "dft", "energy_above_hull_meV_per_atom": 20, "band_gap_eV": 0.71, "magnetic_order": "antiferromagnetic"}, "notes_on_the_results": {"notes": ["The remaining notes are on the crystal's structure and ground state.", "The ground state leaves out spin–orbit coupling, which is strong on Ru, and can change or remove the moments, and with them the order and any gap."]}, "run_times": {"this_property": ["HSE06 single point with band energies (24 atoms, 3×3×3 k-mesh, bands at 5 k-points, spin-polarised): 86 s on 16 vCPUs (AMD EPYC)."]}}